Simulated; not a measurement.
{"material": "amorphous In₆₆Zn₁₆Ga₁₁Sn₇ oxide", "nominal_atomic_percent": {"Ga": 4.48, "In": 26.88, "O": 59.27, "Sn": 2.85, "Zn": 6.52}, "how_its_cells_were_made": "The learned potential PET-MAD-S 1.6 cooled 6 melts of about 100 atoms (starting temperature 3000 to 3500 K) at 67 to 210 K/ps, with its pressure corrected to DFT's, to 45% of their starting temperature, and then to 300 K in a few ps. VASP, in r²SCAN+rVV10 without spin, then relaxed each glass's atoms and volume at 0 K. Springs kept the hot anions from pairing. So fast a quench leaves more disorder than a real glass has, and the composition may really crystallise or unmix.", "cell": "Number 5 of 6. One cell's values scatter about the glass's.", "atoms_in_the_cell": {"Ga": 5, "In": 27, "O": 59, "Sn": 2, "Zn": 7}, "structure": {"method": "A learned potential's quench, last relaxed in r²SCAN+rVV10 by our DFT code.", "cubic_cell_side_angstrom": 10.876, "positions_angstrom": {"Ga": [[1.72, 4.76, 8.12], [5.44, 9.42, 4.14], [4.36, 2.94, 0.34], [1.8, 0.47, 3.45], [1.24, 3.61, 0.34]], "In": [[10.56, 8.25, 3.98], [2.92, 6.09, 0.49], [10.24, 2.84, 3.72], [9.96, 5.72, 1.2], [0.42, 8.81, 0.25], [2.74, 10.47, 6.31], [6.22, 0.34, 6.82], [8.83, 6.18, 8.96], [0.51, 0.41, 9.01], [2.66, 8.21, 2.97], [10.71, 5.55, 5.68], [6.24, 5.79, 0.61], [1.55, 2.63, 6.07], [10.06, 0.82, 1.23], [6.23, 0.5, 10.57], [2.8, 7.45, 6.08], [4.83, 4.42, 6.11], [7.46, 2.8, 1.75], [3.64, 9.35, 9.11], [9.23, 2.71, 6.85], [8.14, 8.48, 1.52], [9.08, 3.12, 9.95], [7.95, 0.06, 4.22], [0.27, 8.16, 7.87], [8.33, 9.35, 9.33], [6.26, 3.57, 8.72], [7.81, 7.58, 6.03]], "O": [[2.63, 2.4, 0.42], [4.03, 7.95, 7.73], [8.78, 1.43, 2.89], [9.3, 9.45, 5.04], [6.62, 5.76, 5.52], [10.05, 7.84, 9.66], [3.87, 3.47, 4.3], [4.25, 10.38, 10.78], [7.11, 3.98, 10.75], [9.89, 1.78, 8.6], [9.62, 6.83, 7.02], [10.17, 7.71, 1.94], [2.99, 3.7, 7.21], [2.07, 4.73, 9.9], [9.41, 9.87, 0.44], [5.23, 5.18, 8.09], [1.14, 9.64, 3.14], [8.09, 6.71, 0.33], [5.69, 0.46, 4.45], [3.44, 0.58, 2.58], [4.49, 4.66, 0.75], [0.24, 4.02, 7.22], [7.37, 7.61, 8.29], [2.55, 1.13, 4.99], [8.21, 4.06, 8.17], [7.16, 9.48, 3.02], [4.31, 10.84, 7.63], [7.03, 10.87, 8.71], [10.03, 5.0, 10.12], [2.24, 8.06, 0.83], [9.05, 6.63, 4.41], [3.64, 9.1, 4.87], [0.61, 1.57, 2.67], [6.8, 9.34, 0.1], [1.21, 6.91, 4.48], [0.94, 0.06, 0.2], [1.26, 9.05, 6.24], [5.55, 2.5, 6.97], [5.0, 2.15, 9.67], [0.95, 4.06, 4.52], [10.62, 1.59, 5.56], [4.77, 8.44, 2.68], [9.1, 3.99, 5.17], [9.95, 9.97, 8.02], [1.1, 5.04, 1.51], [6.61, 6.1, 2.67], [1.47, 6.41, 7.36], [3.29, 6.23, 2.58], [5.47, 1.9, 1.49], [6.5, 9.21, 5.71], [10.59, 2.66, 0.41], [4.81, 7.15, 10.55], [8.98, 4.29, 2.45], [1.94, 1.17, 7.72], [8.08, 0.99, 6.1], [8.07, 1.5, 0.21], [6.57, 3.28, 3.58], [1.57, 9.32, 9.13], [3.86, 5.98, 5.13]], "Sn": [[7.73, 5.02, 4.02], [4.76, 1.95, 3.47]], "Zn": [[2.43, 4.97, 3.72], [5.49, 7.0, 8.55], [2.76, 0.48, 0.75], [5.07, 8.75, 0.82], [9.91, 10.79, 6.31], [4.98, 6.41, 3.58], [3.8, 1.96, 8.04]]}}, "density": {"method": "The volume that VASP's r²SCAN+rVV10 gave after the learned potential's quench.", "known_error": "It was 4% from the measured density (root mean square) in 45 oxide glasses and dense films.", "g_per_cm3": 6.57}, "thermal_conductivity": {"method": "Calculated by the harmonic theory of Allen and Feldman, in r²SCAN+rVV10 without spin, by our plane-wave PAW DFT code. That relaxed the cell's atoms again at its volume, to 0.003 eV/Å, and found its force constants by perturbation theory, at 500 eV and Γ. They were interpolated to 4×4×4 wavevectors, with the long-ranged forces of the Born charges. A mode's diffusivity sums its couplings to the others by the heat flux, and we gave that sum's delta function a Gaussian's standard deviation of 0.98 meV, which is four spacings of the lower half of the modes. The modes have Bose–Einstein statistics, and the structure is frozen at every temperature. Anharmonicity, the long free paths of sound waves, any electrons' heat and a film's interfaces are left out.", "known_error": "It usually reads low, and it failed its check on films. For about 55 bulk oxide glasses at room temperature, it gave a median 0.8 of the measured value, and 0.65 to 1.1 for eight in ten. About a quarter of those were measured as diffusivities, which we multiplied by our own heat capacities. For 19 oxide and nitride films the median was 0.8 too, but that range was 0.5 to 1.6, and it predicted the changes between one laboratory's films no better than assuming none. In–Zn and In–Ga–Zn oxides read 0.45 to 0.75, and no oxide of Hf or Zr could be checked. Other temperatures are nearly unchecked, and the cold values can be much lower still, as Si₃N₄'s was at 100 K.", "at_300_k_w_per_m_k": 0.815, "along_x_y_and_z_at_300_k_w_per_m_k": [0.869, 0.823, 0.752], "by_temperature_w_per_m_k": {"100 K": 0.468, "150 K": 0.611, "200 K": 0.707, "250 K": 0.771, "300 K": 0.815, "400 K": 0.867, "500 K": 0.895, "600 K": 0.912}}, "dielectric_response": {"method": "Perturbation theory in r²SCAN+rVV10 by our DFT code, on a shifted 2×2×2 mesh, with the ions' part from the harmonic modes at Γ. One soft mode can dominate that part in a cell.", "known_error": "These weren't themselves checked against measurements. In 356 oxide cells both constants were a median 2% above those of a method in VASP, whose static constant erred by about 25% against measured oxides. That one was 1.6 to 1.8 times too high for five of nine films with much La or Zr, and only 0.4 to 0.6 of the four highest measured constants, those of Nb₂O₅, SrTa₂O₆, LaLuO₃ and a bismuth borate.", "electronic_dielectric_constant": 4.43, "static_dielectric_constant": 14.5, "mean_born_charges_e": {"Ga": 2.92, "In": 3.24, "O": -2.13, "Sn": 4.07, "Zn": 2.19}}, "notes_on_the_results": {"remarks": ["1 of the 6 melts showed Bragg peaks at first, and ended amorphous only when cooled again, faster."]}, "run_times": ["r²SCAN+rVV10 relaxation, perturbation theory with a field and Allen–Feldman sums in our DFT code (100 atoms): 684 s on 16 vCPUs (AMD EPYC)."]}